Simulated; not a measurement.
{"formula": "MnO", "space_group": "Fm-3m", "property": "orbital make-up of the electronic states", "method": {"name": "r²SCAN+U (U = 1.7 eV on Mn), with Löwdin's projections of the states", "program": "our DFT code", "known_error": "In our tests on eleven compounds of Cr to Ni, VASP's U, which acts on other orbitals than our DFT code's, gave the d states 1 to 9 points more of the valence edge, in one made the lowest empty state another band's, and moved the d states' centre up by up to 0.4 eV and the anion's p down by up to 0.6 in the five where those were compared, while another choice of orbitals often changes a share by 10 to 60% of itself."}, "notes": ["Our DFT code projects the states on free atoms' orbitals, made orthogonal by Löwdin's method, and our own script averages over energy, so counts and shares are approximate.", "A shell's centre is the mean energy of the middle 80% of its filled states, over all its element's atoms, and its marks are the means around their 10% and 90% points. Its count includes its share of the bonds, so a formally empty shell has one too.", "What a shell has below the lowest energy that is counted, as in the 2s bands of N, O and F, is left out, so its count can be short.", "Energies are from the valence-band top, and states are counted down to −12 eV. A shell may have gaps between its marks, so its centre is a mean and needn't be a level. Weight in a distant band can pull a mark far out, and the centre too.", "The U lowers the filled states of the shell that it acts on and raises the empty ones, so these figures depend on its size.", "The shares of the highest filled and the lowest empty state are means over any states that are degenerate with them. Those within 0.3 eV can differ, since a flatter band nearby can outweigh that state.", "The remaining notes are on the crystal's structure and ground state.", "In our tests on oxides of divalent Mn or Ni, the gap in r²SCAN with a U was mostly too narrow, by up to 1.8 eV.", "r²SCAN+U can choose the wrong magnetic order, or give one to a crystal that really has none."], "caution": "Some of these results are doubtful; see the notes after them.", "values": {"filled_shells": {"Mn 3d": {"electrons_per_atom": 5.2, "centre_eV": -2.55, "lower_mark_eV": -5.0, "upper_mark_eV": -0.4}, "O 2p": {"electrons_per_atom": 5.3, "centre_eV": -3.73, "lower_mark_eV": -5.7, "upper_mark_eV": -0.7}}, "shares_within_0.3_eV_of_the_valence_band_top_percent": {"Mn 3d": 53, "O 2p": 44, "the rest": 3}, "shares_within_0.3_eV_of_the_conduction_band_bottom_percent": {"O 2p": 4, "the rest": 96}, "shares_of_the_highest_filled_state_percent": {"O 2p": 56, "Mn 3d": 43, "the rest": 1}, "shares_of_the_lowest_empty_state_percent": {"O 2p": 1, "the rest": 99}}, "structure": {"cell": {"a": 4.442}, "sites": [["Mn", "4a", 0, 0, 0], ["O", "4b", 0.5, 0.5, 0.5]], "relaxed_in": "r²SCAN+U (U = 1.7 eV on Mn)", "starting_structure": "a measured one from the Crystallography Open Database"}, "ground_state": {"method": "r²SCAN+U", "program": "our DFT code", "energy_above_hull_meV_per_atom": 0, "magnetic_order": "antiferromagnetic"}, "notes_on_the_results": {"notes": ["The rest of the states lies in shells that aren't named, such as most elements' outer s, or in no orbital, as between the atoms. At the conduction-band bottom it is so large that the named shells are a poor description. Most metals' empty p shells aren't projected on, so their neighbours' counts and shares take in part of that weight.", "The remaining notes are on the crystal's structure and ground state.", "The lowest calculated mixture of competing phases rests on the fitted energy of Mn, with which that metal's compounds are usually off by 0.1 eV for each of its atoms, and seldom by over 0.3. Alloys and other metal-rich compounds of Mn are left out in r²SCAN+U, and one of them might lower the mixture.", "In its magnetic order, a distortion strains the crystal by up to 1.4%, which is averaged out in the structure that is given."]}, "run_times": {"this_property": ["Our DFT code, r²SCAN+U single point with density of states (4 atoms, 9×9×9 k-mesh, 21×21×21 k-mesh for the density of states, spin-polarised): 8 s on 16 vCPUs (Intel Xeon)."]}}